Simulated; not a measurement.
{"subject": "Diffusion of one F adatom on bare RuO₂(110)", "series": ["Adatoms on bare RuO₂(110), in which the adatom changes", "F adatoms on bare faces of compounds and semiconductors, in which the substrate changes"], "substrate": "The cell has Ru₃₆O₇₂ and one adatom, in 11.25 × 11.25 Å at 112°, and is 24.3 Å high. The slab was cut from the bulk crystal, with 3 trilayers. The lowest is held at the bulk's places. Its lattice constants are r²SCAN+rVV10's. This slab's lowest state is magnetic in r²SCAN+rVV10, and more weakly so in RPBE, which wasn't checked against a measurement. In rev-vdW-DF2 the slab's moments of over 0.3 μB are all parallel. The clean slab was relaxed in each semilocal method, also from one random shake, which found nothing lower by over 0.02 eV.", "method": {"rev-vdW-DF2": "Plane-wave PAW in the DFT code, with a cutoff of 510 eV (the middle of a smooth one), 3 × 3 k-points centred on Γ, Gaussian smearing of 0.15 eV extrapolated to zero, and a dipole correction. Spin is collinear, with a free moment. Each site and saddle is converged to 0.03 eV/Å on DFT's own forces, and each saddle's DFT curvature along its path is negative or nearly zero, unless a doubt says otherwise. Forces had an SCF tolerance of 1e-6 eV an atom, which is looser than the default. Each energy had the default, and the program's search for lower electronic states. In a magnetic slab that search keeps the order of the slab's moments.", "r²SCAN+rVV10": "Converged in the same way in the same cell, with a cutoff of 570 eV. Its points began at rev-vdW-DF2's, and it had no search of its own for other sites or paths.", "RPBE": "Converged in the same way in the same cell, with a cutoff of 510 eV. rev-vdW-DF2's points didn't give its barriers, so it had a search of its own, from those paths.", "search": "The learned potential PET-MAD-S v1.6.0, corrected to this case's 27 rev-vdW-DF2 points, proposed the structures. From 11 unlike places it found 1 site and traced 4 paths between sites. Exchange with the surface's atoms isn't covered. Every energy here is DFT's, but which sites a saddle joins, and the stability of each point in other directions, rest on that corrected potential.", "left_out": "The energies have no zero-point or thermal part, and no spin–orbit coupling. The cell is neutral, and the surface has no defects but those named."}, "known_errors": ["Against 87 measured barriers on flat faces, mostly of metals, r²SCAN+rVV10's median error is 26% (0.08 eV), more often too high than too low, which misses our mark of 20%. Between cases that share an adatom or a substrate and differ by over 0.1 eV, it has the right order in 169 of 186 pairs, with a mean error of 47% of the mean difference. The measurements have errors too, and those of different laboratories sometimes differ severalfold. Only 9 of them aren't on metals (Ge(001), Si(001), TiO2(110), graphene), and there the median error is 31% (0.09 eV), or 26% in PBEsol.", "Against 26 measured adsorption energies of metal atoms, nearly all on metals, r²SCAN+rVV10's median error is 26% (0.53 eV; always guessing the measured median gives 15%), and it binds too strongly in 21. That misses our mark of 10%.", "A harder search from other starts, begun on another potential, was made for 19 random cases of this sort (4 slower ones, on the less symmetric faces above all, had not ended, and may do worse). It changed 1 of 18 barriers by over 0.03 eV (+0.12 eV), and 3 more had a value in only one of the searches. Rearranged structures are only met by chance, and it met one over 0.1 eV below the usual search's lowest in 4 of those cases. In one its lowest site was 0.1 eV (3%) lower.", "Thicker or wider slabs of this sort weren't tried with an adatom."], "meanings": "An adsorption energy is from the clean slab and the free atom, and is negative where the atom binds. A barrier for hopping is the highest saddle on the lowest route that was found from the adatom's lowest site to a copy of it, less that site's energy. A structure counts as rearranged, and not as a site, if an atom of the slab has left its place, or if the adatom lies over 2 Å below where it would touch the slab from above (by covalent radii).", "energies_eV": {"barrier for hopping, in the easiest direction": {"rev-vdW-DF2": 0.938, "r²SCAN+rVV10": 1.203, "RPBE": 1.023}, "barrier for hopping, in any other direction": {"rev-vdW-DF2": 2.69, "r²SCAN+rVV10": 2.965}, "adsorption energy": {"rev-vdW-DF2": -4.198, "r²SCAN+rVV10": -4.051, "RPBE": -3.677}}, "not_found": ["RPBE has no barrier for hopping in any other direction, as it didn't converge on a saddle at the top of the path."], "agreement_between_methods": ["The barrier for hopping spans 0.265 eV among these 3 methods, or 25% of their mean size.", "The adsorption energy spans 0.521 eV among these 3 methods, or 13% of their mean size.", "They agree on the sign of each energy that more than one of them gives."], "rates_per_second": {"about": "At 25, 100, 250 and 400 °C, for crossing one copy of that saddle from the site that its barrier counts from, by transition-state theory with no tunnelling or recrossing. Every method takes rev-vdW-DF2's prefactors, which treat the adatom alone, on a held slab, as a quantum harmonic oscillator. The prefactors haven't been checked against measurements, and an error of 0.1 eV in a barrier changes a rate 49-fold at 25 °C and 5.6-fold at 400 °C.", "hopping, in the easiest direction": {"prefactor": "5.7e12, 5.5e12, 5.3e12, 5.2e12 (from vibrations of 4.6, 5.8 and 16.0 THz at the site, and 7.1 and 12.0 THz across the saddle)", "rev-vdW-DF2": "7.9e-4, 1.2e0, 4.8e3, 4.9e5", "r²SCAN+rVV10": "2.6e-8, 3.1e-4, 1.4e1, 5.1e3", "RPBE": "2.9e-5, 8.3e-2, 7.3e2, 1.1e5", "fastest_over_slowest": "3.0e4, 3.8e3, 3.6e2, 96"}, "hopping, in any other direction": {"prefactor": "3.2e12, 3.2e12, 3.1e12, 3.1e12 (from vibrations of 4.6, 5.8 and 16.0 THz at the site, and 11.1 and 12.4 THz across the saddle)", "rev-vdW-DF2": "1.1e-33, 1.5e-24, 3.8e-14, 2.3e-8", "r²SCAN+rVV10": "2.4e-38, 2.9e-28, 8.6e-17, 2.0e-10", "fastest_over_slowest": "4.5e4, 5.2e3, 4.5e2, 1.1e2"}}, "routes_in_rev-vdW-DF2": {"barrier for hopping, in the easiest direction": "The route runs along the [001] rows. On the corrected potential the route has 1 move, of 3.1 Å, and advances by (2.6, -1.7) Å.", "barrier for hopping, in any other direction": "The route runs across the [001] rows. On the corrected potential the route has 1 move, of 6.3 Å, and advances by (-3.5, -5.2) Å."}, "sites_and_saddles_in_rev-vdW-DF2": {"lowest site": {"nearest_neighbours_A": "1 Ru at 1.90", "height_over_the_clean_slab's_outermost_atom_A": 0.69, "most_displaced_atom_of_the_slab": "Ru, by 0.11 Å", "adatom's_Bader_charge_e": -0.57, "adatom's_Hirshfeld_moment_muB_along_the_top_layer's": 0.0, "change_in_the_work_function_eV": 0.5, "atoms_around_the_adatom_A": "F 0.00 0.00 0.00; Ru 0.00 0.00 -1.90; O 1.97 0.12 -1.90; O -0.62 1.87 -1.90; O -1.97 -0.12 -1.90; O 0.62 -1.87 -1.90; O 1.78 2.62 -0.72; O -1.78 -2.62 -0.72; Ru -2.57 1.74 -2.03; Ru 2.57 -1.74 -2.03; O 0.00 0.00 -3.84; Ru 0.48 3.48 -1.80; Ru 3.06 1.74 -1.80; Ru -0.48 -3.48 -1.80; Ru -3.06 -1.74 -1.80"}, "saddle of the hop in the easiest direction": {"energy_over_the_lowest_site_eV": 0.938, "nearest_neighbours_A": "1 Ru at 2.23, 1 Ru at 2.24", "height_over_the_clean_slab's_outermost_atom_A": 0.52, "most_displaced_atom_of_the_slab": "O, by 0.34 Å", "adatom's_Bader_charge_e": -0.63, "adatom's_Hirshfeld_moment_muB_along_the_top_layer's": 0.0, "change_in_the_work_function_eV": 0.54, "adatom's_rough_share_of_the_motion_along_the_path": 0.96, "atoms_around_the_adatom_A": "F 0.00 0.00 0.00; Ru -1.09 0.74 -1.80; Ru 1.10 -0.75 -1.80; O -0.78 -1.17 -1.97; O 0.79 1.15 -1.97; O -1.80 2.65 -1.65; O -3.12 0.69 -1.65; O 3.14 -0.70 -1.65; O 1.81 -2.66 -1.65; O 0.55 3.54 -0.54; O -3.08 -1.83 -0.54; O 3.10 1.82 -0.54; O -0.54 -3.55 -0.54; Ru 1.84 2.70 -1.66; Ru -1.83 -2.71 -1.66; O -1.29 0.87 -3.71; O 1.30 -0.89 -3.72"}, "saddle of the hop in another direction": {"energy_over_the_lowest_site_eV": 2.69, "nearest_neighbours_A": "1 Ru at 1.99", "height_over_the_clean_slab's_outermost_atom_A": 1.22, "most_displaced_atom_of_the_slab": "Ru, by 0.33 Å", "adatom's_Bader_charge_e": -0.5, "adatom's_Hirshfeld_moment_muB_along_the_top_layer's": 0.0, "change_in_the_work_function_eV": 0.46, "adatom's_rough_share_of_the_motion_along_the_path": 0.76, "atoms_around_the_adatom_A": "F 0.00 0.00 0.00; Ru 0.00 0.00 -1.99; O -1.48 1.00 -1.20; O 1.48 -1.00 -1.20; O -1.10 -1.62 -2.22; O 1.10 1.63 -2.22; O -1.21 0.82 -3.58; O 1.21 -0.82 -3.58; Ru -2.59 1.76 -2.41; Ru 2.59 -1.76 -2.41"}}, "in_the_other_searches": {"RPBE": {"lowest site": {"nearest_neighbours_A": "1 Ru at 1.92", "size_of_the_adatom's_moment_muB": 0.0}, "saddle of the easiest hop": {"nearest_neighbours_A": "2 Ru at 2.27", "size_of_the_adatom's_moment_muB": 0.0}}}, "clean_surface": {"work_function_eV": {"rev-vdW-DF2": 5.67, "r²SCAN+rVV10": 5.67, "RPBE": 5.34}, "top_layer's_d_band_centre_from_the_Fermi_level_eV": {"rev-vdW-DF2": {"Ru": -1.2}}, "largest_Hirshfeld_moment_of_an_atom_muB": {"rev-vdW-DF2": 0.47, "r²SCAN+rVV10": 1.47, "RPBE": 0.63}}, "free_atom": {"moment_muB": {"rev-vdW-DF2": 1.0, "r²SCAN+rVV10": 1.0, "RPBE": 1.0}}, "run_times": ["r²SCAN+rVV10 relaxation of a clean slab (108 atoms): 1,003 s on 16 vCPUs (AMD EPYC).", "rev-vdW-DF2 relaxation of a clean slab, 2 runs (108 atoms): 111 to 1,212 s each on 16 vCPUs (AMD EPYC).", "search for sites and paths on the learned potential PET-MAD-S v1.6.0 (109 atoms): 917 s on 8 vCPUs (AMD EPYC).", "rev-vdW-DF2 single points that steer the search in the DFT code, 8 runs (109 atoms): 96 to 701 s each on 16 vCPUs (AMD EPYC, AMD EPYC 9755, Intel Xeon).", "search for sites and paths on the learned potential PET-MAD-S v1.6.0, corrected to the DFT points so far, 17 runs (109 atoms): 958 to 5,470 s each on 8 vCPUs (AMD EPYC, Intel Xeon).", "rev-vdW-DF2 points that settle a minimum, and its search for lower states, in the DFT code (109 atoms): 627 s on 16 vCPUs (AMD EPYC).", "rev-vdW-DF2 points that settle a saddle, and its search for lower states, in the DFT code, 2 runs (109 atoms): 844 to 2,464 s each on 16 vCPUs (Intel Xeon).", "rev-vdW-DF2 single point of a clean slab, with the search for lower states, in the DFT code (108 atoms): 572 s on 16 vCPUs (AMD EPYC).", "rev-vdW-DF2 states of a free atom in the DFT code (1 atoms): 24 s on 8 vCPUs (AMD EPYC).", "rev-vdW-DF2 single points for the adatom's vibrations in the DFT code, 3 runs (109 atoms): 576 to 953 s each on 16 vCPUs (Intel Xeon).", "r²SCAN+rVV10 single point of a clean slab, with the search for lower states, in the DFT code (108 atoms): 760 s on 16 vCPUs (AMD EPYC).", "r²SCAN+rVV10 states of a free atom in the DFT code (1 atoms): 36 s on 8 vCPUs (AMD EPYC).", "r²SCAN+rVV10 points that settle a minimum, and its search for lower states, in the DFT code (109 atoms): 1,145 s on 32 vCPUs (Intel Xeon).", "r²SCAN+rVV10 points that settle a saddle, and its search for lower states, in the DFT code, 2 runs (109 atoms): 818 to 1,144 s each on 32 vCPUs (Intel Xeon).", "RPBE relaxation of a clean slab, 2 runs (108 atoms): 69 to 677 s each on 16 vCPUs (AMD EPYC, Intel Xeon).", "RPBE single point of a clean slab, with the search for lower states, in the DFT code (108 atoms): 372 s on 16 vCPUs (AMD EPYC).", "RPBE states of a free atom in the DFT code (1 atoms): 22 s on 8 vCPUs (AMD EPYC 9755).", "RPBE points that settle a minimum, and its search for lower states, in the DFT code (109 atoms): 2,017 s on 16 vCPUs (Intel Xeon).", "RPBE points that settle a saddle, and its search for lower states, in the DFT code, 3 runs (109 atoms): 408 to 1,382 s each on 16 vCPUs (AMD EPYC, Intel Xeon).", "RPBE single points that steer the search in the DFT code, 6 runs (109 atoms): 212 to 909 s each on 16 vCPUs (AMD EPYC, AMD EPYC 9755, Intel Xeon).", "RPBE points that settle a saddle, and its search for lower states, in the DFT code, 11 runs (109 atoms): 71 to 226 s each on one H100.", "RPBE single points that steer the search in the DFT code, 3 runs (109 atoms): 14 to 21 s each on one H100."]}